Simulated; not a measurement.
{"step": "Mo((CH3)3CN)2(N(CH3)2)2* → Mo(CH3C(CH2)(CH3)N)((CH3)3CN)(N(CH3)2)2* + H*", "face": "Mo(110)", "about": "Part of a network of reactions for the thermal atomic layer deposition of Mo on itself. The slab was cut from the crystal at rev-vdW-DF2's lattice (a = 3.149 Å), and is 6.7 Å thick, with its lowest 50% of atoms held. In rev-vdW-DF2's tests of this slab with Cl, CO and an adatom, a finer k-mesh than the energies' moved an energy of adsorption by up to 0.03 eV (1.5%), a wider cell (where the site was the same) by 0.02 eV (0.8%), and more held layers by 0.02 eV (0.9%), where the percentages are of those energies' mean size. ", "method": "Plane-wave PAW DFT in our DFT code. rev-vdW-DF2 made the structures and vibrations, from starts that learned potentials proposed, and r²SCAN+rVV10, optB88-vdW and RPBE are single points on those structures. optB88-vdW is close kin to rev-vdW-DF2, so their agreement shows little, and RPBE has no dispersion, so it binds large fragments too weakly. A star marks what is adsorbed. Each fragment is alone in its cell on a clean face, where a film that grows is crowded and rough. Energies are electronic, with no zero-point energy unless they say so. The slab is Mo100, with its lowest 50 atoms held, in a cell of 1.75 nm² by 25 Å, with a dipole correction. Its k-mesh is 2×2 shifted for structures and 3×3 for energies, which are extrapolated from a Gaussian smearing of 0.2 eV. Each energy had a search for lower electronic states. rev-vdW-DF2's also tested for a magnet, and the other methods have spin only where it found one. Wavenumbers are with the slab held still, so by the reduced mass the stretch of a bond to one of its atoms is too low, by up to about half where that atom is much the lighter. Reactants and products are each at their lowest found, and apart, from runs that aren't among those timed here. For a metal complex that any cycle doses, a whole silane, H2, O2, O3 and N2O, that is only among the forms in which it lands from the gas. Free molecules and solids were relaxed in rev-vdW-DF2 too, in cells and meshes of their own, and each method has one cutoff for them and the slab. Atoms count as bonded within 1.22 times the sum of their covalent radii plus 0.1 Å, and hollows of different stacking aren't told apart.", "search": "The learned potential PET-MAD began 18 scans and 40 guesses with the bonds half made, and refined the lowest, which it also tried at 24 other places. Another learned potential climbed from 32 copies of the lowest tops. DFT tried 1 of the lowest paths, and a lower one may exist. Moves between sites and conformers are taken to be faster than the step. One calculator jumped between all these structures, which is the likely cause of any warning on its trajectory's energy.", "known_errors": ["Against 15 barriers of small molecules on Ru, Rh, Ir and NiAl, derived from measurements (three are those of functionals that match molecular beams, one of them RPBE), the mean absolute error was 0.41 eV (46% of the mean size) in rev-vdW-DF2, 0.50 (55%) in r²SCAN+rVV10, 0.35 (39%) in optB88-vdW and 0.16 (18%) in RPBE. On average rev-vdW-DF2 put the 7 from the gas 0.56 eV (77%) too low, the 5 splittings on the surface 0.29 eV (31%) too low and the 3 recombinations 0.28 eV (22%) too high. In rev-vdW-DF2, 29 differences between them of over 0.2 eV (0.87 on average) were 58% off, and 86% had the right sign. So rev-vdW-DF2 missed our pass mark (0.2 eV and 25%, with differences under 50% off and 85% right in sign). RPBE met it. Trends between faces are barely tested. No measured case had a halogen, a precursor or a large ligand, or was on Mo or a silicide.", "In all 26 whole reactions that were checked against tabulated enthalpies (of metal halides, carbonyls and RuO₄), all four methods put the way from the gaseous precursor to the film too far uphill, by a mean 1.6 to 1.9 eV a molecule (47% to 57% of the mean size). Their spread doesn't show this error, and how it's shared among the steps is unknown.", "A random 162 steps were searched again on PET-MAD alone, about three times as hard and from another seed. In rev-vdW-DF2 its top was over 0.1 eV lower (about 14% of a typical barrier) in 24, and that much higher in 11. Only 10 of the lower ones were converged saddles that lead to the products, and those were at most 0.5 eV lower.", "As a test of the program alone, VASP made r²SCAN+rVV10 single points on the same structures for 1099 steps of smaller fragments without spin. Its barriers differed from our DFT code's by a mean 0.004 eV (0.6% of their mean size), and by at most 0.03."], "outcome": "The top is a saddle that was converged on DFT's forces, with a negative curvature along its mode. DFT relaxations from its two sides gave the structures before and after it. Those could stop at 0.05 eV/Å, so either may be a shelf and no true minimum.", "top_above_the_reactants_eV": {"rev-vdW-DF2": 0.76, "r²SCAN+rVV10": 0.8, "optB88-vdW": 0.86, "RPBE": 0.95, "range": "0.19 eV, 23% of their mean size (0.10 eV without RPBE)"}, "top_above_the_free_molecule_eV": {"rev-vdW-DF2": -3.92, "r²SCAN+rVV10": -4.48, "optB88-vdW": -3.82, "RPBE": 0.51, "range": "4.99 eV, 157% of their mean size (0.66 eV without RPBE)", "signs": "differ, but only by RPBE's"}, "reaction_energy_eV": {"rev-vdW-DF2": -0.4, "r²SCAN+rVV10": -0.5, "optB88-vdW": -0.25, "RPBE": -0.03, "range": "0.47 eV, 159% of their mean size (0.25 eV without RPBE)", "signs": "too near zero to tell"}, "rates": {"about": "By transition-state theory, at kT/h over the highest in free energy of the top and the two sides, with no tunnelling, diffusion or count of equivalent paths. Where two fragments meet, a constant is per site, and is to be multiplied by both coverages. The adsorbate's atoms vibrate harmonically on a rigid slab, with imaginary modes and those under 50 cm⁻¹ raised to that, which understates the entropy of what is loosely bound.", "°C": [200, 300, 400], "forward": {"rev-vdW-DF2_zero_point_change_to_the_top_eV": -0.18, "rev-vdW-DF2_prefactor_over_the_top_at_300_°C_per_s": "2.2e+12", "log10_rate_constant_per_s": {"rev-vdW-DF2": [6.1, 7.2, 8.0], "r²SCAN+rVV10": [5.7, 6.9, 7.8], "optB88-vdW": [5.1, 6.4, 7.3], "RPBE": [4.1, 5.6, 6.7], "range": [2.0, 1.6, 1.3], "range_without_RPBE": [1.0, 0.8, 0.7]}}, "backward": {"rev-vdW-DF2_zero_point_change_to_the_top_eV": 0.02, "rev-vdW-DF2_prefactor_over_the_top_at_300_°C_per_s": "9.0e+12", "log10_rate_constant_per_s": {"rev-vdW-DF2": [0.3, 2.5, 4.1], "r²SCAN+rVV10": [-1.2, 1.3, 3.1], "optB88-vdW": [0.9, 3.0, 4.5], "RPBE": [2.2, 4.1, 5.5], "range": [3.4, 2.8, 2.4], "range_without_RPBE": [2.1, 1.7, 1.4]}}, "from_the_gas": {"about": "Of an ideal gas that is trapped at every collision, and then either leaves or takes this step, on 15 sites a nm².", "collisions_per_site_and_s_at_10_Pa": [4500.0, 4100.0, 3700.0], "log10_chance_per_collision": {"rev-vdW-DF2": [0.0, 0.0, 0.0], "r²SCAN+rVV10": [0.0, 0.0, 0.0], "optB88-vdW": [0.0, 0.0, 0.0], "RPBE": [-14.6, -14.0, -13.5], "range": [14.6, 14.0, 13.5], "range_without_RPBE": [0.0, 0.0, 0.0]}}}, "in_rev-vdW-DF2": {"apart": {"Mo((CH3)3CN)2(N(CH3)2)2*": "Mo to 4 Mo; N to 1 Mo (×4)", "Mo(CH3C(CH2)(CH3)N)((CH3)3CN)(N(CH3)2)2*": "Mo to 4 Mo; C to 3 Mo; H to 1 Mo; C to 1 Mo; N to 3 Mo; N to 2 Mo; N to 1 Mo", "H*": "H to 3 Mo"}, "along_the_path": {"before": {"eV_against_the_top_on_the_structures_mesh": -0.76, "parting_C2–H4_Å": 1.11, "bonded": "Mo to 4 Mo; N to 1 Mo (×4)"}, "top": {"eV_against_the_top_on_the_structures_mesh": 0.0, "parting_C2–H4_Å": 1.56, "bonded": "Mo to 4 Mo; C to 1 Mo; H to 1 Mo; N to 1 Mo (×4)"}, "after": {"eV_against_the_top_on_the_structures_mesh": -0.59, "parting_C2–H4_Å": 2.4, "bonded": "Mo to 4 Mo; C to 1 Mo; H to 3 Mo; N to 1 Mo (×4)"}}, "at_the_top": {"bonds_to_the_slab_Å": {"Mo1–Mo(s)": [2.68, 2.68, 2.8, 2.85], "C2–Mo(s)": [2.43], "H4–Mo(s)": [1.84], "N15–Mo(s)": [1.98], "N29–Mo(s)": [1.97], "N34–Mo(s)": [2.21], "N43–Mo(s)": [2.21]}, "own_bonds_Å": {"C2–C6": 1.55, "C6–C7": 1.54, "C6–C11": 1.54, "Mo1–N15": 2.07, "C6–N15": 1.48, "C16–C20": 1.54, "C20–C21": 1.54, "C20–C25": 1.54, "Mo1–N29": 2.07, "C20–N29": 1.49, "Mo1–N34": 2.19, "C30–N34": 1.46, "N34–C35": 1.46, "Mo1–N43": 2.18, "C39–N43": 1.46, "N43–C44": 1.46}, "bader_charge_e": -1.92, "bader_charges_e": {"Mo1": 1.21, "C2": -0.23, "C6": 0.36, "C7": 0.02, "C11": 0.02, "N15": -1.12, "C16": 0.02, "C20": 0.35, "C21": 0.02, "C25": 0.01, "N29": -1.12, "C30": 0.26, "N34": -1.1, "C35": 0.28, "C39": 0.28, "N43": -1.1, "C44": 0.28}, "work_function_eV": {"clean": 4.84, "with_it": 3.58}, "d_band_centre_of_the_bonded_atoms_when_clean_eV": -0.2, "largest_move_of_a_slab_atom_Å": 0.38, "wavenumbers_cm-1": "1118i 63 70 74 87 98 105 125 132 145 153 169 173 179 193 196 201 209 223 231 239 245 249 257 264 269 277 282 286 290 306 309 324 339 346 362 400 403 411 419 428 490 492 501 508 516 528 537 550 578 698 763 779 874 882 883 883 906 907 926 928 935 952 989 994 997 999 1000 1043 1047 1056 1092 1104 1111 1113 1120 1137 1145 1162 1164 1169 1169 1187 1319 1325 1327 1341 1346 1352 1354 1365 1374 1381 1388 1390 1394 1397 1403 1409 1410 1415 1418 1426 1432 1436 1437 1443 1445 1458 1468 1477 1582 2652 2784 2803 2808 2820 2852 2859 2868 2873 2874 2877 2880 2885 2906 2925 2929 2937 2964 2977 2978 2985 2986 2987 2994 2995 3031 3048 3064 3065", "structure_Å": "Mo1 0.00 0.00 2.15; C2 -2.81 3.39 2.56; H3 -3.60 3.90 3.14; H4 -3.84 3.08 1.43; H5 -1.93 4.04 2.61; C6 -2.55 1.98 3.14; C7 -1.91 2.08 4.54; H8 -1.71 1.06 4.93; H9 -2.59 2.58 5.25; H10 -0.97 2.64 4.52; C11 -3.92 1.30 3.34; H12 -3.85 0.39 3.95; H13 -4.40 1.00 2.38; H14 -4.62 1.99 3.84; N15 -1.68 1.20 2.23; C16 3.87 -1.21 3.59; H17 4.00 -0.14 3.72; H18 4.38 -1.52 2.65; H19 4.40 -1.71 4.42; C20 2.40 -1.67 3.56; C21 2.46 -3.21 3.61; H22 1.48 -3.68 3.76; H23 3.11 -3.52 4.44; H24 2.90 -3.61 2.68; C25 1.66 -1.13 4.79; H26 2.15 -1.46 5.73; H27 0.62 -1.49 4.81; H28 1.65 -0.03 4.79; N29 1.69 -1.19 2.34; C30 0.73 3.09 2.58; H31 0.79 3.27 3.68; H32 -0.32 3.17 2.29; H33 1.33 3.92 2.12; N34 1.27 1.79 2.19; C35 2.65 1.76 2.65; H36 2.72 1.71 3.76; H37 3.20 2.68 2.35; H38 3.17 0.87 2.25; C39 -0.75 -3.07 2.69; H40 0.25 -3.27 2.27; H41 -1.44 -3.89 2.42; H42 -0.65 -3.09 3.80; N43 -1.26 -1.78 2.21; C44 -2.63 -1.68 2.71; H45 -2.67 -1.54 3.81; H46 -3.14 -0.80 2.26; H47 -3.21 -2.60 2.48; Mo(s) -1.69 1.17 0.25; Mo(s) -0.90 -1.41 0.07; Mo(s) 1.02 1.30 0.05; Mo(s) 1.81 -1.29 0.38; Mo(s) -2.69 3.76 0.16"}}, "notes": ["Whatever has over nine atoms other than H is in a wider cell than the rest. Each energy is taken against its own cell's clean slab."], "run_times": ["a search for a fragment's poses with the learned potential PET-MAD (147 atoms): 1,526 s on 16 vCPUs (AMD EPYC).", "a search for a step's saddles with the learned potential PET-MAD (147 atoms): 1,020 s on 16 vCPUs (AMD EPYC).", "rev-vdW-DF2 search for a saddle and its ends in our DFT code, with the learned potential PET-MAD choosing the steps (147 atoms): 892 s on 16 vCPUs (AMD EPYC).", "rev-vdW-DF2 relaxation of a slab in our DFT code (100 atoms): 112 s on 16 vCPUs (AMD EPYC).", "rev-vdW-DF2 single point on a slab in our DFT code, with a search for lower electronic states, 3 runs (100 to 147 atoms): 64 to 610 s each on 16 vCPUs (AMD EPYC).", "r²SCAN+rVV10 single point on a slab in our DFT code, with a search for lower electronic states, 2 runs (100 to 147 atoms): 253 to 273 s each on 16 vCPUs (AMD EPYC).", "optB88-vdW single point on a slab in our DFT code, with a search for lower electronic states, 2 runs (100 to 147 atoms): 78 to 107 s each on 16 vCPUs (AMD EPYC).", "RPBE single point on a slab in our DFT code, with a search for lower electronic states, 2 runs (100 to 147 atoms): 63 to 99 s each on 16 vCPUs (AMD EPYC).", "searches for saddles and their ends with a learned potential, and not DFT (147 atoms): 18 s on one shared H100.", "rev-vdW-DF2 force constants of an adsorbate by finite differences in our DFT code, 8 runs (147 atoms): 1,085 to 1,685 s each on 16 vCPUs (AMD EPYC)."]}